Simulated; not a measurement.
{"series": "AlN with 12 X on cation sites, in a cell of 48 formula units, with the dopants in quasi-random arrangement 3, stress-free", "what_changes": "the element X", "about": "These values are gathered from the members' own records, and the series may have further members that aren't given here. A pair of members is compared in the methods that have both. The methods disagree on it if two put it in opposite orders, each by more than any stated margin, and it's otherwise too close to tell if one is within that margin. Signs are counted likewise. A percentage is null where the mean size is within the margin. Agreement between methods doesn't show that they're right.", "quantities": [{"quantity": "the rock salt phase's energy over the wurtzite phase's, in meV per formula unit", "methods_and_checks": ["DFT, from structures that the learned potential PET-MAD proposed. Each semilocal functional has its own relaxations, and any other method is a single point on those of r²SCAN+rVV10. Rock salt's cations are always quasi-random. The nearest checks against measurements follow, for r²SCAN+rVV10. The dopant's share past which rock salt is lower than wurtzite, against where it first appears in films: 33% off on 4 values (mark 25%). This missed our marks. It's 49% against 35 to 40% in AlScN, 37% against 58% in ZnMgO, and 19% against 30% in AlCrN."], "members": [{"member": "Sc", "r²SCAN+rVV10": 147.4, "r²SCAN": 192.1, "PBEsol": 66.5, "LDA": 45.6, "HSE06": 149.8}, {"member": "B", "r²SCAN+rVV10": 454.8, "r²SCAN": 475.3, "PBEsol": 398.4, "LDA": 403.5, "HSE06": 455.0}, {"member": "Y", "r²SCAN+rVV10": 312.8, "r²SCAN": 347.4, "PBEsol": 228.3, "LDA": 221.7, "HSE06": 315.5}, {"member": "La", "note": "No value, as the rock salt phase distorted past our own limit of 0.40 Å rms."}, {"member": "In", "r²SCAN+rVV10": 497.0, "r²SCAN": 542.7, "PBEsol": 427.0, "LDA": 426.4, "HSE06": 516.5}], "agreement": {"margin": 2.0, "all methods": {"on_each_member's_sign": {"agree": 4, "disagree": 0}, "on_each_pair's_order": {"agree": 6, "disagree": 0}}, "r²SCAN against r²SCAN+rVV10": {"on_each_member's_sign": {"agree": 4, "disagree": 0}, "on_each_pair's_order": {"agree": 6, "disagree": 0}, "mean_difference": 36.4, "mean_absolute_difference_as_percent_of_the_mean_size": 10.3, "mean_absolute_difference_in_changes_between_members_as_percent_of_their_mean_size": 7.2}, "PBEsol against r²SCAN+rVV10": {"on_each_member's_sign": {"agree": 4, "disagree": 0}, "on_each_pair's_order": {"agree": 6, "disagree": 0}, "mean_difference": -73.0, "mean_absolute_difference_as_percent_of_the_mean_size": 20.7, "mean_absolute_difference_in_changes_between_members_as_percent_of_their_mean_size": 8.0}, "LDA against r²SCAN+rVV10": {"on_each_member's_sign": {"agree": 4, "disagree": 0}, "on_each_pair's_order": {"agree": 6, "disagree": 0}, "mean_difference": -78.7, "mean_absolute_difference_as_percent_of_the_mean_size": 22.3, "mean_absolute_difference_in_changes_between_members_as_percent_of_their_mean_size": 14.4}, "HSE06 against r²SCAN+rVV10": {"on_each_member's_sign": {"agree": 4, "disagree": 0}, "on_each_pair's_order": {"agree": 6, "disagree": 0}, "mean_difference": 6.2, "mean_absolute_difference_as_percent_of_the_mean_size": 1.8, "mean_absolute_difference_in_changes_between_members_as_percent_of_their_mean_size": 4.9}}}, {"quantity": "the wurtzite phase's gap, in eV", "methods_and_checks": ["DFT, from structures that the learned potential PET-MAD proposed. Each semilocal functional has its own relaxations, and any other method is a single point on those of r²SCAN+rVV10. The gap counts a defect's level. The nearest checks against measurements follow. The HSE06 gap, against AlScN, AlBN, AlYN and ZnMgO films: 12% off on 13 values (mark 10%); the changes are 39% off; 7 of 8 go the right way. This missed our marks."], "members": [{"member": "Sc", "r²SCAN+rVV10": 4.03, "r²SCAN": 4.07, "PBEsol": 3.51, "LDA": 3.49, "HSE06": 4.92}, {"member": "B", "r²SCAN+rVV10": 4.1, "r²SCAN": 4.12, "PBEsol": 3.47, "LDA": 3.52, "HSE06": 4.86}, {"member": "Y", "r²SCAN+rVV10": 3.38, "r²SCAN": 3.4, "PBEsol": 2.82, "LDA": 2.97, "HSE06": 4.13}, {"member": "La", "r²SCAN+rVV10": 2.25, "r²SCAN": 2.29, "PBEsol": 1.78, "LDA": 1.83, "HSE06": 3.03}, {"member": "In", "r²SCAN+rVV10": 2.79, "r²SCAN": 2.8, "PBEsol": 2.27, "LDA": 2.45, "HSE06": 3.57}], "agreement": {"margin": 0.03, "all methods": {"on_each_member's_sign": {"agree": 5, "disagree": 0}, "on_each_pair's_order": {"agree": 9, "disagree": 1}}, "r²SCAN against r²SCAN+rVV10": {"on_each_member's_sign": {"agree": 5, "disagree": 0}, "on_each_pair's_order": {"agree": 10, "disagree": 0}, "mean_difference": 0.026, "mean_absolute_difference_as_percent_of_the_mean_size": 0.8, "mean_absolute_difference_in_changes_between_members_as_percent_of_their_mean_size": 1.6}, "PBEsol against r²SCAN+rVV10": {"on_each_member's_sign": {"agree": 5, "disagree": 0}, "on_each_pair's_order": {"agree": 9, "disagree": 1}, "mean_difference": -0.54, "mean_absolute_difference_as_percent_of_the_mean_size": 16.3, "mean_absolute_difference_in_changes_between_members_as_percent_of_their_mean_size": 7.3}, "LDA against r²SCAN+rVV10": {"on_each_member's_sign": {"agree": 5, "disagree": 0}, "on_each_pair's_order": {"agree": 9, "disagree": 0, "too_close_to_tell": 1}, "mean_difference": -0.458, "mean_absolute_difference_as_percent_of_the_mean_size": 13.8, "mean_absolute_difference_in_changes_between_members_as_percent_of_their_mean_size": 12.3}, "HSE06 against r²SCAN+rVV10": {"on_each_member's_sign": {"agree": 5, "disagree": 0}, "on_each_pair's_order": {"agree": 9, "disagree": 1}, "mean_difference": 0.792, "mean_absolute_difference_as_percent_of_the_mean_size": 23.9, "mean_absolute_difference_in_changes_between_members_as_percent_of_their_mean_size": 6.1}}}, {"quantity": "the barrier to uniform reversal by the layered hexagonal structure, in meV per formula unit", "methods_and_checks": ["DFT, from structures that the learned potential PET-MAD proposed. Each semilocal functional has its own relaxations, and any other method is a single point on those of r²SCAN+rVV10. A barrier is its top over the starting state, so it leaves out the larger climb from any lower structure on the way. Barriers have no measured values. The nearest checks against measurements follow, for r²SCAN+rVV10. The steepest slope of a uniform reversal's energy against its polarisation, in stress-free cells, against alloy films' coercive fields: 4.0 times as large on 9 values (mark 50%). This missed our marks. In clamped AlScN it's 6 times. Films switch by nuclei and moving walls. That slope's relative changes, against those of coercive fields: the changes are 39% off; 12 of 14 go the right way. This met our marks."], "members": [{"member": "Sc", "r²SCAN+rVV10": 106.5, "r²SCAN": 115.5, "PBEsol": 77.2, "LDA": 71.9, "HSE06": 104.7}, {"member": "B", "r²SCAN+rVV10": 325.2, "r²SCAN": 325.9, "PBEsol": 309.9, "LDA": 322.4, "HSE06": 327.5}, {"member": "Y", "r²SCAN+rVV10": 190.9, "r²SCAN": 196.2, "PBEsol": 150.0, "LDA": 150.2, "HSE06": 184.3}, {"member": "La", "r²SCAN+rVV10": 259.3, "r²SCAN": 247.2, "PBEsol": 211.3, "LDA": 213.7, "HSE06": 252.7}, {"member": "In", "r²SCAN+rVV10": 315.1, "r²SCAN": 324.3, "PBEsol": 285.8, "LDA": 291.2, "HSE06": 317.6}], "agreement": {"margin": 2.0, "all methods": {"on_each_member's_sign": {"agree": 5, "disagree": 0}, "on_each_pair's_order": {"agree": 9, "disagree": 0, "too_close_to_tell": 1}}, "r²SCAN against r²SCAN+rVV10": {"on_each_member's_sign": {"agree": 5, "disagree": 0}, "on_each_pair's_order": {"agree": 9, "disagree": 0, "too_close_to_tell": 1}, "mean_difference": 2.42, "mean_absolute_difference_as_percent_of_the_mean_size": 3.0, "mean_absolute_difference_in_changes_between_members_as_percent_of_their_mean_size": 9.1}, "PBEsol against r²SCAN+rVV10": {"on_each_member's_sign": {"agree": 5, "disagree": 0}, "on_each_pair's_order": {"agree": 10, "disagree": 0}, "mean_difference": -32.6, "mean_absolute_difference_as_percent_of_the_mean_size": 13.6, "mean_absolute_difference_in_changes_between_members_as_percent_of_their_mean_size": 13.7}, "LDA against r²SCAN+rVV10": {"on_each_member's_sign": {"agree": 5, "disagree": 0}, "on_each_pair's_order": {"agree": 10, "disagree": 0}, "mean_difference": -29.5, "mean_absolute_difference_as_percent_of_the_mean_size": 12.3, "mean_absolute_difference_in_changes_between_members_as_percent_of_their_mean_size": 18.2}, "HSE06 against r²SCAN+rVV10": {"on_each_member's_sign": {"agree": 5, "disagree": 0}, "on_each_pair's_order": {"agree": 10, "disagree": 0}, "mean_difference": -2.04, "mean_absolute_difference_as_percent_of_the_mean_size": 1.7, "mean_absolute_difference_in_changes_between_members_as_percent_of_their_mean_size": 4.8}}}, {"quantity": "the barrier on the lowest free path found, in meV per formula unit", "methods_and_checks": ["DFT, from structures that the learned potential PET-MAD proposed. Each semilocal functional has its own relaxations, and any other method is a single point on those of r²SCAN+rVV10. A barrier is its top over the starting state, so it leaves out the larger climb from any lower structure on the way. On a free path the rows of atoms needn't reverse in step, so its barrier depends on the cell's size. The main method is r²SCAN+rVV10. The other methods have only the saddle that is highest in the main one. Barriers have no measured values. The nearest checks against measurements follow, for r²SCAN+rVV10. The steepest slope of a uniform reversal's energy against its polarisation, in stress-free cells, against alloy films' coercive fields: 4.0 times as large on 9 values (mark 50%). This missed our marks. In clamped AlScN it's 6 times. Films switch by nuclei and moving walls. That slope's relative changes, against those of coercive fields: the changes are 39% off; 12 of 14 go the right way. This met our marks."], "members": [{"member": "Sc", "r²SCAN+rVV10": 70.7, "r²SCAN": 67.4, "PBEsol": 69.0, "LDA": 71.9, "HSE06": 67.1}, {"member": "B", "r²SCAN+rVV10": 79.0, "r²SCAN": 75.2, "PBEsol": 79.0, "LDA": 84.5, "HSE06": 76.6}, {"member": "Y", "r²SCAN+rVV10": 33.5, "r²SCAN": 30.8, "PBEsol": 33.4, "LDA": 35.5, "HSE06": 29.7}, {"member": "La", "note": "Its own record lists a doubt. In PET-MAD the free path passes through a structure 72 meV per formula unit below both polar states. The barrier that is given counts from the start, and the climb out of that structure is larger.", "r²SCAN+rVV10": 16.4, "r²SCAN": 16.7, "PBEsol": 14.6, "LDA": 14.2, "HSE06": 18.4}, {"member": "In", "r²SCAN+rVV10": 85.1, "r²SCAN": 80.0, "PBEsol": 83.1, "LDA": 87.5, "HSE06": 79.1}], "agreement": {"margin": 2.0, "all methods": {"on_each_member's_sign": {"agree": 5, "disagree": 0}, "on_each_pair's_order": {"agree": 10, "disagree": 0}}, "r²SCAN against r²SCAN+rVV10": {"on_each_member's_sign": {"agree": 5, "disagree": 0}, "on_each_pair's_order": {"agree": 10, "disagree": 0}, "mean_difference": -2.92, "mean_absolute_difference_as_percent_of_the_mean_size": 5.3, "mean_absolute_difference_in_changes_between_members_as_percent_of_their_mean_size": 6.5}, "PBEsol against r²SCAN+rVV10": {"on_each_member's_sign": {"agree": 5, "disagree": 0}, "on_each_pair's_order": {"agree": 10, "disagree": 0}, "mean_difference": -1.12, "mean_absolute_difference_as_percent_of_the_mean_size": 2.0, "mean_absolute_difference_in_changes_between_members_as_percent_of_their_mean_size": 3.1}, "LDA against r²SCAN+rVV10": {"on_each_member's_sign": {"agree": 5, "disagree": 0}, "on_each_pair's_order": {"agree": 10, "disagree": 0}, "mean_difference": 1.78, "mean_absolute_difference_as_percent_of_the_mean_size": 4.7, "mean_absolute_difference_in_changes_between_members_as_percent_of_their_mean_size": 9.1}, "HSE06 against r²SCAN+rVV10": {"on_each_member's_sign": {"agree": 5, "disagree": 0}, "on_each_pair's_order": {"agree": 10, "disagree": 0}, "mean_difference": -2.76, "mean_absolute_difference_as_percent_of_the_mean_size": 6.3, "mean_absolute_difference_in_changes_between_members_as_percent_of_their_mean_size": 9.5}}}, {"quantity": "the polarisation that reverses by the layered hexagonal structure, in μC/cm²", "methods_and_checks": ["DFT, from structures that the learned potential PET-MAD proposed. Each semilocal functional has its own relaxations, and any other method is a single point on those of r²SCAN+rVV10. The nearest checks against measurements follow, for r²SCAN+rVV10. The polarisation, against the remanent one of AlScN, AlBN, AlYN, AlGdN, GaScN and ZnMgO films: 7% off on 15 values (mark 10%); the changes are 37% off; 6 of 6 go the right way. This met our marks."], "members": [{"member": "Sc", "r²SCAN+rVV10": 117.1, "r²SCAN": 117.5, "PBEsol": 115.8, "LDA": 116.8}, {"member": "B", "r²SCAN+rVV10": 150.3, "r²SCAN": 150.1, "PBEsol": 149.2, "LDA": 151.2}, {"member": "Y", "r²SCAN+rVV10": 111.1, "r²SCAN": 111.2, "PBEsol": 109.8, "LDA": 111.3}, {"member": "La", "r²SCAN+rVV10": 111.4, "r²SCAN": 111.0, "PBEsol": 110.4, "LDA": 112.2}, {"member": "In", "r²SCAN+rVV10": 127.8, "r²SCAN": 127.4, "PBEsol": 127.4, "LDA": 129.7}], "agreement": {"margin": 0.3, "all methods": {"on_each_member's_sign": {"agree": 5, "disagree": 0}, "on_each_pair's_order": {"agree": 9, "disagree": 0, "too_close_to_tell": 1}}, "r²SCAN against r²SCAN+rVV10": {"on_each_member's_sign": {"agree": 5, "disagree": 0}, "on_each_pair's_order": {"agree": 9, "disagree": 0, "too_close_to_tell": 1}, "mean_difference": -0.1, "mean_absolute_difference_as_percent_of_the_mean_size": 0.2, "mean_absolute_difference_in_changes_between_members_as_percent_of_their_mean_size": 2.2}, "PBEsol against r²SCAN+rVV10": {"on_each_member's_sign": {"agree": 5, "disagree": 0}, "on_each_pair's_order": {"agree": 9, "disagree": 0, "too_close_to_tell": 1}, "mean_difference": -1.02, "mean_absolute_difference_as_percent_of_the_mean_size": 0.8, "mean_absolute_difference_in_changes_between_members_as_percent_of_their_mean_size": 2.2}, "LDA against r²SCAN+rVV10": {"on_each_member's_sign": {"agree": 5, "disagree": 0}, "on_each_pair's_order": {"agree": 9, "disagree": 0, "too_close_to_tell": 1}, "mean_difference": 0.7, "mean_absolute_difference_as_percent_of_the_mean_size": 0.7, "mean_absolute_difference_in_changes_between_members_as_percent_of_their_mean_size": 5.4}}}]}